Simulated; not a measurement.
{"formula": "SrNb8O14", "space_group": "Pbam", "property": "electric field gradients and quadrupole couplings", "method": {"name": "r²SCAN", "program": "dft", "known_error": "In our tests on 74 crystals, 83 quadrupole couplings of various elements lay typically 10% from the measured ones, and within 25% four times in five, though small ones can be far off."}, "notes": ["The gradients are for atoms at rest. Vzz is the tensor's principal value of largest size. A coupling is the size of eQVzz/h, for the isotope's tabulated quadrupole moment Q (Stone, IAEA, INDC(NDS)-0833, 2021). A site's number counts its element's sites in the structure's order."], "caution": "Some of these results are doubtful; see the notes after them.", "values": {"sites": {"Sr": {"Vzz_1e21_V_per_m2": -4.51, "asymmetry": 0.28, "isotope": "87Sr", "quadrupole_coupling_size_MHz": 33.3, "highest_NQR_line_MHz": 5.51}, "Nb1": {"Vzz_1e21_V_per_m2": -12.6, "asymmetry": 0.01, "Vzz_axis": "towards a neighbouring O", "isotope": "93Nb", "quadrupole_coupling_size_MHz": 97.6, "highest_NQR_line_MHz": 16.3}, "Nb2": {"Vzz_1e21_V_per_m2": -10.5, "asymmetry": 0.81, "Vzz_axis": "towards a neighbouring O", "isotope": "93Nb", "quadrupole_coupling_size_MHz": 81.4, "highest_NQR_line_MHz": 12.8}, "Nb3": {"Vzz_1e21_V_per_m2": -9.58, "asymmetry": 0.41, "Vzz_axis": "towards a neighbouring O", "isotope": "93Nb", "quadrupole_coupling_size_MHz": 74.2, "highest_NQR_line_MHz": 12.2}, "O1": {"Vzz_1e21_V_per_m2": 1.9, "asymmetry": 0.48, "isotope": "17O", "quadrupole_coupling_size_MHz": 1.17, "highest_NQR_line_MHz": 0.338}, "O2": {"Vzz_1e21_V_per_m2": -1.88, "asymmetry": 0.68, "isotope": "17O", "quadrupole_coupling_size_MHz": 1.16, "highest_NQR_line_MHz": 0.324}, "O3": {"Vzz_1e21_V_per_m2": 1.56, "asymmetry": 0.37, "isotope": "17O", "quadrupole_coupling_size_MHz": 0.964, "highest_NQR_line_MHz": 0.282}, "O4": {"Vzz_1e21_V_per_m2": -3.56, "asymmetry": 0.01, "isotope": "17O", "quadrupole_coupling_size_MHz": 2.2, "highest_NQR_line_MHz": 0.661}, "O5": {"Vzz_1e21_V_per_m2": -1.81, "asymmetry": 0.08, "isotope": "17O", "quadrupole_coupling_size_MHz": 1.12, "highest_NQR_line_MHz": 0.335}, "O6": {"Vzz_1e21_V_per_m2": 1.52, "asymmetry": 0.69, "isotope": "17O", "quadrupole_coupling_size_MHz": 0.942, "highest_NQR_line_MHz": 0.262}}}, "structure": {"cell": {"a": 9.255, "b": 10.281, "c": 5.949}, "sites": [["Sr", "2a", 0, 0, 0], ["Nb", "4g", 0.1195, 0.335, 0], ["Nb", "4h", 0.117, 0.8371, 0.5], ["Nb", "8i", 0.1253, 0.5767, 0.2313], ["O", "2b", 0, 0, 0.5], ["O", "2d", 0, 0.5, 0.5], ["O", "4g", 0.2365, 0.1514, 0], ["O", "4h", 0.233, 0.6802, 0.5], ["O", "8i", 0.0057, 0.7537, 0.2466], ["O", "8i", 0.2393, 0.9136, 0.2468]], "relaxed_in": "r²SCAN", "starting_structure": "a measured one from the Crystallography Open Database"}, "ground_state": {"method": "r²SCAN", "program": "dft", "energy_above_hull_meV_per_atom": 0, "magnetic_order": "none"}, "notes_on_the_results": {"notes": ["By Löwdin's projections, Nb1's d orbitals hold 3.61 electrons, and dxy + dx²−y² − (dxz + dyz)/2 − dz² is −0.66, with z along the axis of Vzz; Nb2's d orbitals hold 3.06 electrons, and dxy + dx²−y² − (dxz + dyz)/2 − dz² is −0.12, with z along the axis of Vzz; Nb3's d orbitals hold 3.64 electrons, and dxy + dx²−y² − (dxz + dyz)/2 − dz² is −0.63, with z along the axis of Vzz. These counts move charge from anions to cations, so they compare only between sites with like neighbours, and to about 0.03 electron. A positive imbalance makes Vzz more positive, but uneven p orbitals, which aren't counted, often outweigh it.", "Where the asymmetry is near 1, Vzz's sign and axis say little.", "The remaining notes are on the crystal's structure and ground state.", "In r²SCAN, a gap as narrow as this crystal's is often half the real one, or less."]}, "run_times": {"this_property": ["r²SCAN single point with electric field gradients (46 atoms, 72 k-points): 20 s on 16 vCPUs (AMD EPYC).", "r²SCAN single point (46 atoms, 72 k-points): 28 s on 16 vCPUs (AMD EPYC).", "Together these used 13 vCPU-minutes."]}}